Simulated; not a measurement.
{"material": "P6₃/mmc Cr₂AlC(10-10) on Pm-3m FeCo(110)", "family": "joints between two conductors", "design": {"substrate": "FeCo", "film": "Cr2AlC", "fit": 1}, "method": "Our DFT code. r²SCAN+rVV10 with PAW at 480 eV and a dipole correction, on two stoichiometric slabs that meet at one interface, in vacuum. Each slab is about 12 Å thick. The learned potential PET-MAD, with D3, thins the strained film, relaxes each slab's far face, and searches the placings of a few stored endings. It moves a magnetic metal, and some other magnets, only as a whole, and those thin as a usual metal does. For up to three pairs of endings, DFT then relaxes up to 6 Å on each side of the interface, with the rest of the film rigid, and the same atoms of each slab alone. The values are those of the pair with the highest work of separation less the cost of its two cuts, which is the potential's less what the bare slabs gain in DFT. The crystals were relaxed once beforehand in VASP's r²SCAN+rVV10, and PET-MAD ranked their faces.", "check_against_measurements": {"summary": "The works were compared with published values for 30 pairs. The 6 pairs of solid elements, whose values rest on estimated surface energies, were 0.27 J/m² off (root mean square), but the 24 of a metal on a carbide, nitride or boride, mostly measured as liquid drops and then raised by 28% (the median by which the solid metals' calculated surface energies exceed their liquids' measured surface tensions), were 1.3 J/m² too high on average, and their differences hardly beat predicting none (1.15 against 1.26 J/m²). The work functions of 41 faces, nearly all of elements, were 0.31 eV off, and 0.11 eV too low on average. Works between other compounds, and the distance, are unchecked. About a fifth of the library was added after this comparison: most of its magnets, ordered alloys and semimetals, every crystal of over 24 atoms, and those with Pr, Nd or a noble gas.", "properties": {"work of separation": {"bar": "missed, with an error in a change of 1.18 J/m², against a bar of 0.45 and 1.44 for predicting no change", "least_change_taken_as_resolved": "1.45 J/m²"}, "contact potential": {"bar": "missed, with an error in a change of 0.41 eV, against a bar of 0.30 and 0.82 for predicting no change", "least_change_taken_as_resolved": "0.45 eV"}}}, "no_result": "The electrons did not reach self-consistency.", "run_times": ["structure search with the learned potential PET-MAD and D3 (76 atoms): 89 s on 16 vCPUs (AMD EPYC).", "r²SCAN+rVV10 relaxation of a slab in our DFT code, 3 runs (36 to 76 atoms): 46 to 2,011 s each on 16 vCPUs (AMD EPYC).", "a step, with no result: 6,987 s on 60 vCPUs (Intel Xeon).", "r²SCAN+rVV10 single point of a slab in our DFT code, 2 runs (36 to 40 atoms): 84 to 115 s each on 16 vCPUs (Intel Xeon).", "r²SCAN+rVV10 single point of a slab in our DFT code, with no result as it stopped with an error, 2 runs: 13,492 to 16,848 s each on 16 vCPUs (AMD EPYC, Intel Xeon)."]}